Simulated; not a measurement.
{"formula": "Zr2IrAl3", "space_group": "P6_3/mmc", "property": "Mössbauer parameters", "of": {"nucleus": "193Ir"}, "method": {"name": "r²SCAN", "program": "dft", "known_error": "These runs use the DFT code's usual PAW data, as the ground state did."}, "notes": ["The hyperfine field rests on the calculated magnetic order, leaves out its orbital and dipolar parts, which can be as large, and isn't given as a value. It has hardly been tested at this nucleus, and may be several times off.", "Spin–orbit coupling is left out, which can move the gradients at and beside Ir. In our tests it moved some heavy elements' by next to nothing, and Bi's in Bi₂Se₃ by over half.", "The gradients are those of the magnetic state, whose order, uneven filling of the orbitals or slight distortion can give a site a gradient or an asymmetry that the structure's symmetry forbids.", "The remaining notes are on the crystal's structure and ground state.", "r²SCAN can give a metal moments that are too large, or that the real one lacks, and can choose the wrong order."], "values": {"sites": {"Ir": {"isomer_shift_mm_per_s": 0.51, "quadrupole_splitting_mm_per_s": 1.29, "Vzz_1e21_V_per_m2": 8.36, "asymmetry": 0, "Vzz_axis": "along c", "contact_hyperfine_field_T": null}}}, "structure": {"cell": {"a": 5.298, "c": 8.409}, "sites": [["Zr", "4f", "1/3", "2/3", 0.0621], ["Ir", "2a", 0, 0, 0], ["Al", "6h", 0.833, 0.666, 0.25]], "relaxed_in": "r²SCAN", "starting_structure": "a calculated one, made by putting other elements into a structure from the Materials Project or the Crystallography Open Database and relaxing it with the learned potential PET-OMat"}, "ground_state": {"method": "r²SCAN", "program": "dft", "energy_above_hull_meV_per_atom": 11, "magnetic_order": "ferromagnetic"}, "notes_on_the_results": {"notes": ["The parameters are for atoms at rest. Velocities are for the γ ray of 73 keV. The splitting has the sign of eQVzz, for the ground level's tabulated quadrupole moment Q of +751 mb (Stone, IAEA, INDC(NDS)-0833, 2021).", "At Ir the calculation gives a contact hyperfine field of −30.4 T, counted as positive along the crystal's net spin moment.", "By Löwdin's projections in the DFT code, Ir's d orbitals hold 8.06 electrons, and dxy + dx²−y² − (dxz + dyz)/2 − dz² is −0.05, with z along the axis of Vzz. These counts move charge from anions to cations, so they compare only between sites with like neighbours, and to about 0.03 electron. A positive imbalance makes Vzz more positive, but uneven p orbitals, which aren't counted, often outweigh it.", "The isomer shift is against Ir metal, from the density at the nucleus by a straight line that is fitted to the measured shifts of 7 sites. So few sites make the known error itself unsure, and five of them are complex ions, which we calculated in salts of our own choice."]}, "run_times": {"this_property": ["r²SCAN single point with electric field gradients (12 atoms, 1,152 k-points, spin-polarised): 98 s on 4 vCPUs (Intel Xeon).", "r²SCAN single point with electric field gradients on a coarser k-mesh as a check (12 atoms, 600 k-points, spin-polarised): 53 s on 4 vCPUs (Intel Xeon).", "r²SCAN single point (12 atoms, 864 k-points, spin-polarised): 29 s on 16 vCPUs (AMD EPYC).", "Together these used 18 vCPU-minutes."]}}